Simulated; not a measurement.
{"formula": "CaTcF6", "space_group": "R-3", "property": "relaxed structure and formation energy", "method": {"name": "r²SCAN", "program": "dft", "known_error": "On oxides and halides in our tests, it missed measured formation enthalpies by 0.07 eV per atom and volumes by 1% on average. Its competing phases and elements may have used any of our builds. Put on one zero, their energies agreed within 0.13 meV per atom in nine of ten, but about one magnetic run in fifty ended in another state."}, "notes": ["A learned potential took the relaxation's first steps, and DFT finished it. No distortion of lower symmetry was looked for, except any that an order of spins or orbitals brings, so the crystal may be unstable against one.", "The hull is built from a list of measured and predicted phases of these elements, in the same method. Most of those were relaxed by a learned potential and then loosely by DFT, which in a few left the potential's cell as it was.", "In our tests the cohesive energies of 22 transition metals missed by 0.4 eV per atom on average, and a compound carries its elements' errors in proportion.", "The density takes Tc's mass number as 98.", "The formation energy is relative to fcc Ca, hcp Tc and F₂ molecules.", "Our list of phases has no other structure of this formula, so none was compared.", "Technetium has no stable isotope, so this crystal is radioactive.", "Its gap is called direct or indirect in the zone of the magnetic cell, which is twice as large as the crystal's primitive cell and folds its bands.", "r²SCAN can choose the wrong magnetic order, or give one to a crystal that really has none."], "caution": "Some of these results are doubtful; see the notes after them.", "values": {"formation_energy_eV_per_atom": -3.156, "energy_above_hull_meV_per_atom": 0, "cohesive_energy_eV_per_atom": 4.86, "band_gap_eV": 2.9, "gap_is_direct": true, "least_direct_gap_eV": 2.9, "density_g_per_cm3": 3.27, "volume_Å3_per_atom": 16.0, "magnetic_order": "antiferromagnetic", "kind_of_order_is_decided_in_this_method": true, "net_moment_μB_per_formula_unit": 0.0, "dimensions_of_bonding": 3, "is_polar": false, "nearest_neighbours_Å": {"Tc–F": 1.94, "Ca–F": 2.25}, "neighbours": {"Ca": "6 F at 2.25 Å [CaF₆ octahedron]", "Tc": "6 F at 1.94 Å [TcF₆ octahedron]", "F": "1 Tc at 1.94 Å and 1 Ca at 2.25 Å"}, "lowest_mixture_of_other_formulas": [{"formula": "TcF4", "space_group": "Fdd2", "share_of_atoms": 0.625, "formation_energy_eV_per_atom": -2.376, "structure_is_from": "our own calculations"}, {"formula": "CaF2", "space_group": "Fm-3m", "share_of_atoms": 0.375, "formation_energy_eV_per_atom": -4.245, "structure_is_from": "the Materials Project"}], "energy_above_that_mixture_meV_per_atom": -79}, "structure": {"cell": {"a": 5.49, "c": 14.711}, "sites": [["Ca", "3a", 0, 0, 0], ["Tc", "3b", 0, 0, 0.5], ["F", "18f", 0.0279, 0.4018, 0.2434]], "relaxed_in": "r²SCAN", "before_relaxation": {"source": "a guess, made by putting other elements into another crystal's structure, and relaxing or resizing it with learned potentials", "space_group": "R-3", "cell": {"a": 5.481, "c": 14.822}, "sites": [["Ca", "3a", 0, 0, 0], ["Tc", "3b", 0, 0, 0.5], ["F", "18f", 0.0284, 0.4042, 0.2431]]}}, "notes_on_the_results": {"notes": ["The lowest orders that were compared lie within 1 meV per magnetic atom of each other, so in this method the crystal would order only below about 10 K, if at all, unless other pairs of spins couple more strongly.", "Through its 6 F, Ca shares corners with 6 Tc. Through its 6 F, Tc shares corners with 6 Ca.", "The relaxed crystal is itself among the listed phases, one built by analogy with a form of CaMnF₆.", "Without a U, the gap in r²SCAN of a compound with moments on an open d shell can be several times too narrow."]}, "run_times": {"relaxation_and_ground_state": ["The learned potential PET-MAD, first guess at the structure, which DFT may not use (8 atoms): 15 s on 4 vCPUs (Intel Xeon).", "r²SCAN single point, 9 runs: from 5 s (8 atoms, 81 k-points, light settings) to 18 s (8 atoms, 392 k-points, spin-polarised) on 4 vCPUs (Intel Xeon), summing to 81 s.", "r²SCAN single point, 3 runs (16 atoms, spin-polarised): from 7 s (64 k-points, light settings) to 16 s (196 k-points) on 16 vCPUs, summing to 31 s.", "r²SCAN relaxation (8 atoms, 81 k-points, spin-polarised, 5 steps): 18 s on 4 vCPUs (Intel Xeon).", "r²SCAN single point with band energies, 2 runs (16 atoms, 196 k-points, spin-polarised): 22 s (bands at 64 k-points) and 31 s (bands at 82 k-points) on 16 vCPUs (Intel Xeon).", "Together these used 30 vCPU-minutes."]}}